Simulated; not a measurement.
{"formula": "ZnSb", "space_group": "Pbca", "property": "relaxed structure and ground state", "method": {"name": "PBEsol", "program": "VASP 6.6.1", "in_general": "The crystal is relaxed with density functional theory in VASP, a plane-wave PAW code, using PBEsol, a GGA functional, with spin. DFT starts from a learned potential's guess (PET-MAD or PET-OMat) where that lies near the starting structure, and from the starting structure too where the guess goes far. A few collinear magnetic orders are tried wherever a moment survives, and the relaxation keeps the starting symmetry unless such an order lowers it. All this is at 0 K, for perfectly ordered crystals, without zero-point energy, spin–orbit coupling, a Hubbard U or long-range dispersion forces. VASP gives the energies, forces and stresses, and our own optimiser moves the atoms and the cell, with the stress corrected for the finite cutoff."}, "values": {"volume_Å3_per_atom": 23.76, "density_g_per_cm3": 6.54, "formation_energy_eV_per_atom": -0.002, "band_gap_eV": 0.0, "magnetic_order": "none"}, "structure": {"cell": {"a": 6.153, "b": 7.671, "c": 8.056}, "sites": [["Zn", "8c", 0.0402, 0.1051, 0.1268], ["Sb", "8c", 0.1431, 0.5843, 0.8899]], "relaxed_in": "PBEsol", "starting_structure": "a measured one from the Crystallography Open Database", "before_relaxation": {"space_group": "Pbca", "cell": {"a": 6.218, "b": 7.741, "c": 8.115}, "sites": [["Zn", "8c", 0.0461, 0.1115, 0.1327], ["Sb", "8c", 0.142, 0.5841, 0.8917]]}}, "measured": ["Measured at an unlisted temperature: a = 6.218 Å, b = 7.741 Å and c = 8.115 Å (Wyckoff, Crystal Structures, volume 1, 1963; COD 9008882). The relaxed volume is 2.6% smaller. In the measured cell, the relaxed fractional coordinates put every atom within 0.08 Å of its measured place."], "notes_on_the_results": {"notes": ["Relaxed ZnSb: space group Pbca, 16 atoms in the primitive cell, 23.76 Å³ per atom, 6.54 g/cm³", "Neighbours: Zn has 4 Sb at 2.64 to 2.85 Å and 1 Zn at 2.65 Å. Sb has 4 Zn at 2.64 to 2.85 Å and 1 Sb at 2.81 Å.", "Formation energy: −0.002 eV per atom, from hcp Zn (space group P6_3/mmc) and rhombohedral Sb (space group R-3m).", "Magnetism: no moments survive from a start with parallel spins.", "Band gap (PBEsol): none, or under 0.05 eV, as the valence and conduction bands touch or nearly do. They are at most 0.02 eV apart, and the search goes no further. The density of states at the Fermi level, averaged over about 0.1 eV, is under 0.02 per eV per atom."]}, "run_times": {"this_calculation": ["VASP, PBEsol single point, 3 runs (16 atoms): from 68 s (54 k-points) to 4.0 min (3×3×3 k-mesh, spin-polarised, light settings) on 32 vCPUs (AMD EPYC), summing to 6.8 min.", "The learned potential PET-OMat, finite-difference Hessian to precondition DFT's relaxation, 2 runs (16 atoms): 10 s each on 4 vCPUs (Intel Xeon).", "VASP, PBEsol relaxation, 2 runs (16 atoms): 3.6 min (54 k-points, 4 steps) and 4.4 min (24 k-points, 5 steps) on 32 vCPUs (AMD EPYC).", "VASP, PBEsol single point with band energies (16 atoms, 54 k-points, bands at 433 k-points): 25 min on 32 vCPUs (AMD EPYC).", "Together these used 21 vCPU-hours."]}}